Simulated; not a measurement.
{"formula": "BaAg2SnF8", "space_group": "P2/m", "property": "lattice thermal conductivity", "of": {"temperature_K": 600}, "method": {"name": "the phonons' Boltzmann equation with three-phonon, four-phonon and isotope scattering, and wave-like tunnelling between branches, on forces from r²SCAN", "program": "The DFT code, phono3py 4.13 and FourPhonon 1.3, with our own scripts for the force constants", "known_error": "In our tests near 300 K, some in PBEsol, crystals that were too anharmonic for this method or had imaginary modes came out at 0.3 to 4 times the measured value."}, "notes": ["The crystal is taken as perfectly ordered, and any mixing of its elements on one kind of site, as in a solid solution, would usually lower the conductivity, and greatly if their masses differ widely.", "An element's sites are numbered in the order in which the structure lists them.", "Wavevectors q are in the reciprocal axes of the conventional cell.", "The values leave out spin–orbit coupling.", "The remaining notes are on the crystal's structure and ground state.", "r²SCAN puts Cu's and Ag's filled d levels too high, so such a compound's gap is typically 1 to 2 eV too narrow, and can close."], "caution": "Some of these results are doubtful; see the notes after them.", "values": {"conductivity_W_per_m_K": null}, "structure": {"cell": {"a": 4.48, "b": 7.812, "c": 5.542, "beta": 97.31}, "sites": [["Ag", "2i", 0, 0.2487, 0], ["Ba", "1g", 0.5, 0, 0.5], ["Sn", "1h", 0.5, 0.5, 0.5], ["F", "2m", 0.0308, 0, 0.7558], ["F", "2n", 0.1166, 0.5, 0.2816], ["F", "4o", 0.3897, 0.3091, 0.7092]], "relaxed_in": "r²SCAN", "starting_structure": "a calculated one from the Alexandria database"}, "ground_state": {"method": "r²SCAN", "program": "dft", "energy_above_hull_meV_per_atom": 73, "magnetic_order": "none"}, "notes_on_the_results": {"notes": ["The conductivity isn't settled, since in displacements as large as thermal motion's at 600 K the cubic forces are 30.5% of the harmonic ones, and we trust force constants of the lattice at rest only up to 30%. The fitted force constants give no imaginary phonon.", "Its phonons' widths are on average 27.1% of their frequencies, counting none as over 100%, where we trust this perturbation theory only up to 8%. Without four-phonon scattering, whose calculated rates are unsure once they are so high, the mean width would be 14.3%. The solution itself came to 0.59 W/(m K), as a mean over directions. That and the figures below may be far off, and count as no values. In our tests, crystals that were too anharmonic mostly came out at 0.4 to 0.9 times their measured conductivities, but CuI at 4 times. The force constants were fitted to the forces in 118 randomly displaced supercells, with Born charges found by perturbation theory with r²SCAN.", "By direction, the solution came to 0.63 W/(m K) along a, 0.60 along b and 0.57 along c, and its principal values are 0.52, 0.60 and 0.66. The lowest lies 27° from the normal to a and b.", "The heat capacity is 2.50 MJ/(m³ K). In displacements as large as classical thermal motion's, the cubic forces are 31% of the harmonic ones. The strongest bonds set that figure, which says little of a loosely held atom. Over all the modes, most of which carry little heat, the phonons' widths are on average 27.1% of their frequencies, and would be 14.3% without four-phonon scattering. Four-phonon collisions make 46% of the scattering of those that carry the heat.", "Half of the heat is carried by phonons below 54 cm⁻¹, and nine tenths below 282, in a spectrum that reaches 580 and whose widest gap runs from 334 to 437. Half is carried by free paths of over 0.42 nm, in modes that hold 4.9% of the heat capacity. Half is carried by phonons that are faster than 1.4 km/s, and half by those that live longer than 0.35 ps. These medians follow whichever modes still carry the heat, so more scattering can raise them.", "By frequency, in steps of 50 cm⁻¹ from zero, the shares of the heat are 47, 21, 7, 6, 6, 6, 2, 0, 0 and 1%, with 4% above 500. By branch, counted from the lowest at each wavevector, the first 6 carry 16, 21, 10, 4, 4 and 3%, and the other 30 together 42%.", "These are the 8 modes with the largest shares of the heat on this mesh of 693 wavevectors, each with its number of equivalent wavevectors, its frequency, speed and lifetime, and their joint share: branch 2 at q = (1/11, 1/7, 0), ×4, 19 cm⁻¹, 1.9 km/s, 5.2 ps, 2.3%; branch 2 at q = (0, 1/7, 1/9), ×4, 19 cm⁻¹, 2.0 km/s, 4.3 ps, 2.1%; branch 3 at q = (1/11, 1/7, 0), ×4, 33 cm⁻¹, 3.6 km/s, 0.91 ps, 1.4%; branch 2 at q = (0, 1/7, 0), ×2, 9 cm⁻¹, 1.7 km/s, 7.7 ps, 1.3%; branch 2 at q = (1/11, 0, 0), ×2, 10 cm⁻¹, 1.4 km/s, 8.6 ps, 1.2%; branch 2 at q = (1/11, 1/7, −1/9), ×4, 23 cm⁻¹, 2.1 km/s, 2.3 ps, 1.2%; branch 2 at q = (1/11, 1/7, 1/9), ×4, 20 cm⁻¹, 1.6 km/s, 3.2 ps, 0.8%; branch 3 at q = (1/11, 0, 0), ×2, 23 cm⁻¹, 3.2 km/s, 1.0 ps, 0.8%. The modes nearest Γ also stand for the longer waves that the mesh misses, so their shares, and those of the lowest frequencies, depend on the mesh. The four-phonon rates are sampled at random, so the lifetime and share of a mode that is scattered mostly that way can be far off.", "It would be 35% higher without four-phonon scattering, the same with one isotope of each element, and the same by relaxation times, which treat every collision as resisting the flow. Tunnelling between modes gives 72% of it, or 0.42 W/(m K), which is left out of the shares of the heat above. Our own correction for the longest sound waves, which phono3py's mesh samples poorly, gives 2% of the conductivity. In grains of 100 nm, whose walls scatter every phonon, it is 0.59 W/(m K), or 100% as much. That includes 0.42 W/(m K) of tunnelling, which was calculated again with the walls' scattering added to the modes' widths. Of the heat in those grains, tunnelling aside, half is carried below 56 cm⁻¹ and nine tenths below 284, and the lowest three branches carry 46%. With tunnelling, the conductivity within such a grain is 0.62 W/(m K) along a, 0.60 along b and 0.56 along c. Tunnelling isn't calculated again for the mean values without four-phonon scattering and with one isotope of each element, but is held at 0.42 W/(m K).", "By the fitted force constants, the lowest optical mode at Γ is 42 cm⁻¹, with 98% of its kinetic energy on Ag; and the lowest mode of the waves that double the cell, at q = (0, 0, 1/2), is 16 cm⁻¹, moving the atoms mostly along a, with 69% of its kinetic energy on Ba and 27% on F (22% on F1). Under 40 cm⁻¹ the fit can be off by tens of cm⁻¹, and can hide a weak instability. A mode can be low because its atoms are heavy, so these shares needn't show which atom is held most loosely.", "At 600 K its phonons are strongly damped. Heat then also shifts their frequencies, which is left out, and can change the value by a third or more.", "A separate calculation of its harmonic spectrum, by frozen waves, found no imaginary mode at its own wavevectors."]}, "run_times": {"this_property": ["Drawing of randomly displaced supercells: 2 s on 4 vCPUs (AMD EPYC).", "r²SCAN single point, 100 runs: from 8 s (60 atoms, 6 k-points) to 25 s (60 atoms, 18 k-points) on 16 vCPUs (AMD EPYC), summing to 22 min.", "r²SCAN single point, 22 runs (36 atoms, 12 k-points): 19 to 29 s each on 4 vCPUs (AMD EPYC), summing to 9.6 min.", "r²SCAN DFPT permittivity and Born charges with their ground state (12 atoms, 84 k-points, further k-points of its own for the field's response): 35 s on 16 vCPUs (AMD EPYC).", "phono3py and FourPhonon, phonon Boltzmann transport with three-phonon scattering and randomly sampled four-phonon processes, after a fit of force constants to given forces (12 atoms, 693 three-phonon q-points): 5.9 min on 16 vCPUs (AMD EPYC).", "Together these used 8.2 vCPU-hours."]}}